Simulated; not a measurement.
{"series": "Ions by the loss of H from LuHₙ, in the gas", "what_changes": "the number of H ligands, n", "about": "These values are gathered from the members' own records, and the series may have further members that aren't given here. A pair of members is compared in the methods that have both. The methods disagree on it if two put it in opposite orders, each by more than any stated margin, and it's otherwise too close to tell if one is within that margin. Signs are counted likewise. A percentage is null where the mean size is within the margin. Agreement between methods doesn't show that they're right.", "quantities": [{"quantity": "the threshold at 0 K of dissociative attachment, with the electron on what is lost, in eV", "methods_and_checks": ["A threshold is the least energy that an electron has to bring for the parts at rest, with no barrier or resonance calculated, and a negative one means that the step gives out energy. Single points in PySCF, in a triple-zeta basis with diffuse functions (quadruple zeta for CCSD(T)), on ωB97X-D3(BJ) structures, with a shared spin–orbit shift and, unless the value is vertical, zero-point energy. A member may never have been made. Each ion has the lowest form that any start reached. Other isomers weren't searched for, and may lie lower. Thresholds of attachment aren't checked against measurements."], "members": [{"member": "e⁻ + LuH → Lu + H⁻", "note": "The spin–orbit shift, which is only rough for a transition metal's ions, is 0.11 eV for this value. One determinant may give only part of the spin–orbit lowering of the free Lu, so thresholds that produce it may be too high.", "ωB97M-V": 2.38, "PBE0-D3(BJ)": 2.37, "r²SCAN-D4": 2.23, "B2GP-PLYP-D3(BJ)": 2.56, "CCSD(T)": 2.44}, {"member": "e⁻ + LuH2 → LuH + H⁻", "ωB97M-V": 1.45, "PBE0-D3(BJ)": 1.74, "r²SCAN-D4": 1.91, "B2GP-PLYP-D3(BJ)": 1.65, "CCSD(T)": 1.44}, {"member": "e⁻ + LuH3 → LuH2 + H⁻", "ωB97M-V": 2.37, "PBE0-D3(BJ)": 2.3, "r²SCAN-D4": 2.28, "B2GP-PLYP-D3(BJ)": 2.44, "CCSD(T)": 2.37}], "agreement": {"margin": 0.05, "all methods": {"on_each_member's_sign": {"agree": 3, "disagree": 0}, "on_each_pair's_order": {"agree": 2, "disagree": 0, "too_close_to_tell": 1}}, "PBE0-D3(BJ) against ωB97M-V": {"on_each_member's_sign": {"agree": 3, "disagree": 0}, "on_each_pair's_order": {"agree": 2, "disagree": 0, "too_close_to_tell": 1}, "mean_difference": 0.07, "mean_absolute_difference_as_percent_of_the_mean_size": 6.0, "mean_absolute_difference_in_changes_between_members_as_percent_of_their_mean_size": 38.7}, "r²SCAN-D4 against ωB97M-V": {"on_each_member's_sign": {"agree": 3, "disagree": 0}, "on_each_pair's_order": {"agree": 2, "disagree": 0, "too_close_to_tell": 1}, "mean_difference": 0.0733, "mean_absolute_difference_as_percent_of_the_mean_size": 11.3, "mean_absolute_difference_in_changes_between_members_as_percent_of_their_mean_size": 65.6}, "B2GP-PLYP-D3(BJ) against ωB97M-V": {"on_each_member's_sign": {"agree": 3, "disagree": 0}, "on_each_pair's_order": {"agree": 2, "disagree": 0, "too_close_to_tell": 1}, "mean_difference": 0.15, "mean_absolute_difference_as_percent_of_the_mean_size": 7.3, "mean_absolute_difference_in_changes_between_members_as_percent_of_their_mean_size": 14.0}, "CCSD(T) against ωB97M-V": {"on_each_member's_sign": {"agree": 3, "disagree": 0}, "on_each_pair's_order": {"agree": 2, "disagree": 0, "too_close_to_tell": 1}, "mean_difference": 0.0167, "mean_absolute_difference_as_percent_of_the_mean_size": 1.1, "mean_absolute_difference_in_changes_between_members_as_percent_of_their_mean_size": 7.5}}}, {"quantity": "the threshold at 0 K of dissociative ionisation, in eV", "methods_and_checks": ["A threshold is the least energy that an electron has to bring for the parts at rest, with no barrier or resonance calculated, and a negative one means that the step gives out energy. Single points in PySCF, in a triple-zeta basis with diffuse functions (quadruple zeta for CCSD(T)), on ωB97X-D3(BJ) structures, with a shared spin–orbit shift and, unless the value is vertical, zero-point energy. A member may never have been made. Each ion has the lowest form that any start reached. Other isomers weren't searched for, and may lie lower. The check that follows covers only the members that are marked as within it. On 16 measured thresholds of dissociative ionisation (of halomethanes, three hydrides and three carbonyls), ωB97M-V is off by a mean of 0.25 eV (2.1%), which passes the limit of 3% that was set beforehand, as do its trends."], "members": [{"member": "e⁻ + LuH → Lu⁺ + H + 2 e⁻", "ωB97M-V": 8.42, "PBE0-D3(BJ)": 8.5, "r²SCAN-D4": 8.79, "B2GP-PLYP-D3(BJ)": 8.22, "CCSD(T)": 8.36}, {"member": "e⁻ + LuH2 → LuH⁺ + H + 2 e⁻", "ωB97M-V": 9.01, "PBE0-D3(BJ)": 8.92, "r²SCAN-D4": 9.09, "B2GP-PLYP-D3(BJ)": 8.76, "CCSD(T)": 8.89}, {"member": "e⁻ + LuH3 → LuH2⁺ + H + 2 e⁻", "ωB97M-V": 9.53, "PBE0-D3(BJ)": 9.37, "r²SCAN-D4": 9.48, "B2GP-PLYP-D3(BJ)": 9.35, "CCSD(T)": 9.47}], "agreement": {"margin": 0.05, "all methods": {"on_each_member's_sign": {"agree": 3, "disagree": 0}, "on_each_pair's_order": {"agree": 3, "disagree": 0}}, "PBE0-D3(BJ) against ωB97M-V": {"on_each_member's_sign": {"agree": 3, "disagree": 0}, "on_each_pair's_order": {"agree": 3, "disagree": 0}, "mean_difference": -0.0567, "mean_absolute_difference_as_percent_of_the_mean_size": 1.2, "mean_absolute_difference_in_changes_between_members_as_percent_of_their_mean_size": 21.6}, "r²SCAN-D4 against ωB97M-V": {"on_each_member's_sign": {"agree": 3, "disagree": 0}, "on_each_pair's_order": {"agree": 3, "disagree": 0}, "mean_difference": 0.133, "mean_absolute_difference_as_percent_of_the_mean_size": 1.9, "mean_absolute_difference_in_changes_between_members_as_percent_of_their_mean_size": 37.8}, "B2GP-PLYP-D3(BJ) against ωB97M-V": {"on_each_member's_sign": {"agree": 3, "disagree": 0}, "on_each_pair's_order": {"agree": 3, "disagree": 0}, "mean_difference": -0.21, "mean_absolute_difference_as_percent_of_the_mean_size": 2.3, "mean_absolute_difference_in_changes_between_members_as_percent_of_their_mean_size": 6.3}, "CCSD(T) against ωB97M-V": {"on_each_member's_sign": {"agree": 3, "disagree": 0}, "on_each_pair's_order": {"agree": 3, "disagree": 0}, "mean_difference": -0.08, "mean_absolute_difference_as_percent_of_the_mean_size": 0.9, "mean_absolute_difference_in_changes_between_members_as_percent_of_their_mean_size": 5.4}}}]}